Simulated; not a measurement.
{"formula": "Tl3CaMn2Cl9", "space_group": "P-3m1", "property": "altermagnetism and spin splitting", "method": {"name": "r²SCAN+U+rVV10 (U = 1.7 eV on Mn)", "program": "dft", "known_error": "Its classing of a given order agreed with a second analysis for all 137 antiferromagnets in our tests, so it is as sure as the calculated order and structure."}, "notes": ["In the calculated order, spins are opposed in all of the Mn–Mn pairs at 5.04 Å and in none at 7.18 Å. The real crystal's pattern can be another.", "The values leave out spin–orbit coupling.", "The remaining notes are on the crystal's structure and ground state.", "In our tests on five chlorides and bromides, the gap in r²SCAN with a U was up to 1.5 eV too narrow.", "With spin–orbit coupling a gap in r²SCAN+U+rVV10 is usually too narrow, so it needn't be nearer the real one than the gap without.", "r²SCAN+U+rVV10 can choose the wrong magnetic order, or give one to a crystal that really has none."], "caution": "The crystal's structure or ground state is in some doubt; see the notes after the results.", "structure": {"cell": {"a": 7.179, "c": 8.884}, "sites": [["Tl", "1a", 0, 0, 0], ["Tl", "2d", "1/3", "2/3", 0.3125], ["Ca", "1b", 0, 0, 0.5], ["Mn", "2d", "1/3", "2/3", 0.8383], ["Cl", "3e", 0.5, 0, 0], ["Cl", "6i", 0.1705, 0.8295, 0.6781]], "relaxed_in": "r²SCAN+U+rVV10 (U = 1.7 eV on Mn)", "starting_structure": "a calculated one from the Alexandria database"}, "values": {"is_altermagnet": false, "largest_spin_moment_within_a_sphere_μB": 4.43}, "ground_state": {"method": "r²SCAN+U+rVV10", "program": "dft", "energy_above_hull_meV_per_atom": 31, "magnetic_order": "antiferromagnetic"}, "notes_on_the_results": {"notes": ["It isn't an altermagnet, since an inversion takes one spin's atoms to the other's, which makes the two spins' bands the same at every k-point. None of the orders that were searched is one.", "The remaining notes are on the crystal's structure and ground state.", "In rougher runs, whose k-points may differ, another magnetic order lies only 0.3 meV per Mn above the one that is given, and has a gap in r²SCAN+U+rVV10 that is about 0.3 eV narrower."]}}